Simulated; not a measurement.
{"formula": "Sc6Cu2In", "space_group": "Immm", "property": "electric field gradients and quadrupole couplings", "method": {"name": "r²SCAN", "program": "dft", "known_error": "In our tests on 74 crystals, none a known magnet or with a U, 83 quadrupole couplings lay typically 10% from the measured ones, but small ones can be far off, and in four salts with nearly degenerate d orbitals Fe's Mössbauer splittings were mostly 1.6 to 3 times too large."}, "notes": ["The gradients are for atoms at rest. Vzz is the tensor's principal value of largest size. A coupling is the size of eQVzz/h, for the isotope's tabulated quadrupole moment Q (Stone, IAEA, INDC(NDS)-0833, 2021). A site's number counts its element's sites in the structure's order.", "Spin–orbit coupling is left out, which can move the gradients at and beside In. In our tests it moved some heavy elements' by next to nothing, and Bi's in Bi₂Se₃ by over half.", "The gradients are those of the magnetic state, whose order, uneven filling of the orbitals or slight distortion can give a site a gradient or an asymmetry that the structure's symmetry forbids. Where it makes a site's atoms differ, the largest is given. An NQR line leaves out the hyperfine field of that order, which would split it."], "caution": "Some of these results are doubtful; see the notes after them.", "values": {"sites": {"Sc1": {"Vzz_1e21_V_per_m2": 0.71, "asymmetry": 0.98, "isotope": "45Sc", "quadrupole_coupling_size_MHz": 3.8, "highest_NQR_line_MHz": 0.728}, "Sc2": {"Vzz_1e21_V_per_m2": -1.55, "asymmetry": 0.8, "isotope": "45Sc", "quadrupole_coupling_size_MHz": 8.27, "highest_NQR_line_MHz": 1.65}, "Sc3": {"Vzz_1e21_V_per_m2": -3.42, "asymmetry": 0.5, "isotope": "45Sc", "quadrupole_coupling_size_MHz": 18.2, "highest_NQR_line_MHz": 3.8}, "Cu1": {"Vzz_1e21_V_per_m2": 6.6, "asymmetry": 0.96, "Vzz_axis": "along c", "isotope": "63Cu", "quadrupole_coupling_size_MHz": 35.1, "highest_NQR_line_MHz": 20.1}, "Cu2": {"Vzz_1e21_V_per_m2": -4.34, "asymmetry": 0.19, "Vzz_axis": "along a", "isotope": "63Cu", "quadrupole_coupling_size_MHz": 23.1, "highest_NQR_line_MHz": 11.6}, "In1": {"Vzz_1e21_V_per_m2": 4.24, "asymmetry": 0.29, "isotope": "115In", "quadrupole_coupling_size_MHz": 79.2, "highest_NQR_line_MHz": 13.1}, "In2": {"Vzz_1e21_V_per_m2": 3.59, "asymmetry": 0.11, "isotope": "115In", "quadrupole_coupling_size_MHz": 67.1, "highest_NQR_line_MHz": 11.2}}}, "structure": {"cell": {"a": 8.988, "b": 8.943, "c": 9.497}, "sites": [["Sc", "8l", 0, 0.2068, 0.1812], ["Sc", "8m", 0.2889, 0, 0.2345], ["Sc", "8n", 0.3122, 0.2883, 0], ["Cu", "4e", 0.1395, 0, 0], ["Cu", "4i", 0, 0, 0.3736], ["In", "2b", 0, 0.5, 0.5], ["In", "2d", 0.5, 0, 0.5]], "relaxed_in": "r²SCAN", "starting_structure": "a calculated one from the Alexandria database"}, "ground_state": {"method": "r²SCAN", "program": "dft", "energy_above_hull_meV_per_atom": 33, "magnetic_order": "ferromagnetic", "kind_of_order_is_decided_in_this_method": false}, "notes_on_the_results": {"notes": ["By Löwdin's projections, Cu1's d orbitals hold 9.65 electrons, and dxy + dx²−y² − (dxz + dyz)/2 − dz² is +0.02, with z along the axis of Vzz; Cu2's d orbitals hold 9.65 electrons, and dxy + dx²−y² − (dxz + dyz)/2 − dz² is 0.00, with z along the axis of Vzz. These counts move charge from anions to cations, so they compare only between sites with like neighbours, and to about 0.03 electron. A positive imbalance makes Vzz more positive, but uneven p orbitals, which aren't counted, often outweigh it.", "At Sc1, Sc2, Sc3, In1 and In2, a coarser mesh of k-points may change the gradient by up to a quarter, or by 0.04 × 10²¹ V/m² where it is small.", "Where the asymmetry is near 1, Vzz's sign and axis say little.", "The remaining notes are on the crystal's structure and ground state.", "The magnetic order is undecided, since the lowest states are too close to rank with confidence. DFT often gives a metal weak moments that the real one lacks, so this one's may not be real."]}, "run_times": {"this_property": ["r²SCAN single point with electric field gradients, 2 runs (18 atoms, spin-polarised): 39 s (256 k-points) and 2.5 min (500 k-points) on 16 vCPUs.", "r²SCAN single point (18 atoms, 256 k-points, spin-polarised): 2.9 min on 16 vCPUs (Intel Xeon).", "Together these used 97 vCPU-minutes."]}}